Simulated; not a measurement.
{"formula": "LiLaSe2", "space_group": "R-3m", "property": "relaxed structure and formation energy", "method": {"name": "r²SCAN+rVV10", "program": "dft"}, "notes": ["A learned potential took the relaxation's first steps, and DFT finished it. No distortion of lower symmetry was looked for, except any that an order of spins or orbitals brings, so the crystal may be unstable against one.", "The hull is built from a list of measured and predicted phases of these elements, in the same method. Most of those were relaxed by a learned potential and then loosely by DFT, which in a few left the potential's cell as it was.", "The formation energy is relative to bcc Li, double hcp La and trigonal Se.", "The gap in r²SCAN+rVV10 is typically 20 to 30% too narrow, by our tests."], "values": {"formation_energy_eV_per_atom": -1.963, "energy_above_hull_meV_per_atom": 42, "cohesive_energy_eV_per_atom": 4.78, "band_gap_eV": 2.07, "gap_is_direct": false, "least_direct_gap_eV": 2.78, "density_g_per_cm3": 4.91, "volume_Å3_per_atom": 25.67, "magnetic_order": "none", "dimensions_of_bonding": 3, "is_polar": false, "nearest_neighbours_Å": {"Li–Se": 2.91, "La–Se": 3.0}, "neighbours": {"Li": "6 Se at 2.91 Å [LiSe₆ octahedron, angles 85 to 95°]", "La": "6 Se at 3.00 Å [LaSe₆ octahedron]", "Se": "3 Li at 2.91 Å and 3 La at 3.00 Å"}, "lowest_mixture_of_other_formulas": [{"formula": "La2Se3", "space_group": "Pnma", "share_of_atoms": 0.625, "formation_energy_eV_per_atom": -2.356, "structure_is_by_analogy": true}, {"formula": "Li2Se", "space_group": "Fm-3m", "share_of_atoms": 0.375, "formation_energy_eV_per_atom": -1.42, "structure_is_from": "the Materials Project"}], "energy_above_that_mixture_meV_per_atom": 42}, "structure": {"cell": {"a": 4.285, "c": 19.367}, "sites": [["Li", "3a", 0, 0, 0], ["La", "3b", 0, 0, 0.5], ["Se", "6c", 0, 0, 0.2539]], "relaxed_in": "r²SCAN+rVV10", "before_relaxation": {"source": "a calculated one, made by putting other elements into a structure from the Materials Project or the Crystallography Open Database and relaxing it with the learned potential PET-OMat", "space_group": "R-3m", "cell": {"a": 4.302, "c": 19.504}, "sites": [["Li", "3a", 0, 0, 0], ["La", "3b", 0, 0, 0.5], ["Se", "6c", 0, 0, 0.2534]]}}, "notes_on_the_results": {"notes": ["Through its 6 Se, Li shares edges with 6 Li and 6 La, and corners with 6 La. Through its 6 Se, La shares edges with 6 Li and 6 La, and corners with 6 Li.", "Learned potentials relaxed some other structures of this formula and put them higher, and DFT didn't calculate them, so one may still be lower. The nearest is in space group I4_1/amd, and is estimated to lie about 10 meV per atom higher.", "The relaxed crystal is itself among the listed phases, one built by analogy with a form of LiGdSe₂.", "No moments survive from a start with parallel spins.", "The band gap is indirect, from Γ to the zone-boundary point k = (0, 0.5, 1). The least direct gap lies at a point near k = (0.05, 0.48, 1). Here k is in the reciprocal axes of the conventional cell."], "on_the_method": {"known_error": "On compounds with a large volume per atom in our tests, it missed measured formation enthalpies by 0.06 eV per atom and volumes by 1.7% on average. Its competing phases and elements may have used any of our builds. Put on one zero, their energies agreed within 0.13 meV per atom in nine of ten, but about one magnetic run in fifty ended in another state."}}, "run_times": {"relaxation_and_ground_state": ["The learned potential PET-MAD, first guess at the structure, which DFT may not use (4 atoms): 11 s on 4 vCPUs (AMD EPYC).", "r²SCAN+rVV10 single point, 2 runs (4 atoms): 8 s (108 k-points, spin-polarised) and 8 s (392 k-points) on 4 vCPUs (Intel Xeon).", "r²SCAN+rVV10 relaxation (4 atoms, 108 k-points, 4 steps): 7 s on 4 vCPUs (Intel Xeon).", "r²SCAN+rVV10 single point with band energies, 3 runs (4 atoms, 108 k-points): from 6 s (bands at 20 k-points) to 9 s (bands at 68 k-points) on 4 vCPUs (Intel Xeon), summing to 21 s.", "Together these used 3.7 vCPU-minutes."]}}